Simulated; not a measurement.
{"formula": "HfNb2AlC2", "space_group": "P6_3/mmc", "property": "electric field gradients and quadrupole couplings", "method": {"name": "r²SCAN", "program": "dft", "known_error": "In our tests on 74 crystals, 83 quadrupole couplings of various elements lay typically 10% from the measured ones, and within 25% four times in five, though small ones can be far off."}, "notes": ["The gradients are for atoms at rest. Vzz is the tensor's principal value of largest size. A coupling is the size of eQVzz/h, for the isotope's tabulated quadrupole moment Q (Stone, IAEA, INDC(NDS)-0833, 2021).", "Spin–orbit coupling is left out, which can move the gradients at and beside Hf. In our tests it moved some heavy elements' by next to nothing, and Bi's in Bi₂Se₃ by over half."], "caution": "Some of these results are doubtful; see the notes after them.", "values": {"sites": {"Hf": {"Vzz_1e21_V_per_m2": 1.24, "asymmetry": 0.0, "isotope": "177Hf", "quadrupole_coupling_size_MHz": 101, "highest_NQR_line_MHz": 21.7}, "Nb": {"Vzz_1e21_V_per_m2": 3.45, "asymmetry": 0.0, "isotope": "93Nb", "quadrupole_coupling_size_MHz": 26.7, "highest_NQR_line_MHz": 4.44}, "Al": {"Vzz_1e21_V_per_m2": -4.16, "asymmetry": 0.0, "Vzz_axis": "along c", "isotope": "27Al", "quadrupole_coupling_size_MHz": 14.7, "highest_NQR_line_MHz": 4.42}, "C": {"Vzz_1e21_V_per_m2": 0.12, "asymmetry": 0.0}}}, "structure": {"cell": {"a": 3.164, "c": 19.221}, "sites": [["Hf", "2a", 0, 0, 0], ["Nb", "4f", "1/3", "2/3", 0.135], ["Al", "2b", 0, 0, 0.25], ["C", "4f", "1/3", "2/3", 0.5727]], "relaxed_in": "r²SCAN", "starting_structure": "a calculated one, made by putting other elements into a structure from the Materials Project or the Crystallography Open Database and relaxing it with the learned potential PET-OMat"}, "ground_state": {"method": "r²SCAN", "program": "dft", "energy_above_hull_meV_per_atom": 0, "magnetic_order": "none"}, "notes_on_the_results": {"notes": ["By Löwdin's projections, Al's p orbital along the axis of Vzz holds 0.94 electrons, and the two across it 0.65 each on average. These counts move charge from anions to cations, so they compare only between sites with like neighbours, and to about 0.03 electron. In our tests such counts followed large changes of a gradient, but not always those of about 10%.", "At Hf, Nb and C, a coarser mesh of k-points may change the gradient by up to a quarter, or by 0.04 × 10²¹ V/m² where it is small."]}, "run_times": {"this_property": ["r²SCAN single point with electric field gradients (12 atoms, 1,600 k-points): 9 s on 16 vCPUs (AMD EPYC).", "r²SCAN single point with electric field gradients (12 atoms, 768 k-points): 14 s on 4 vCPUs (AMD EPYC).", "r²SCAN single point (12 atoms, 768 k-points): 19 s on 4 vCPUs (AMD EPYC).", "Together these used 4.6 vCPU-minutes."]}}